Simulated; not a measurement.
{"series": "Zn0.67Mg0.33O with 2n In on cation sites and n cation vacancies, in a cell of 48 formula units, stress-free", "what_changes": "the number n", "about": "These values are gathered from the members' own records, and the series may have further members that aren't given here. A pair of members is compared in the methods that have both. The methods disagree on it if two put it in opposite orders, each by more than any stated margin, and it's otherwise too close to tell if one is within that margin. Signs are counted likewise. A percentage is null where the mean size is within the margin. Agreement between methods doesn't show that they're right.", "quantities": [{"quantity": "the rock salt phase's energy over the wurtzite phase's, in meV per formula unit", "methods_and_checks": ["DFT, from structures that the learned potential PET-MAD proposed. Each semilocal functional has its own relaxations, and any other method is a single point on those of r²SCAN+rVV10. Rock salt's cations are always quasi-random. The nearest checks against measurements follow, for r²SCAN+rVV10. The dopant's share past which rock salt is lower than wurtzite, against where it first appears in films: 33% off on 4 values (mark 25%). This missed our marks. It's 49% against 35 to 40% in AlScN, 37% against 58% in ZnMgO, and 19% against 30% in AlCrN."], "members": [{"member": "n = 0 (Zn32Mg16O48)", "r²SCAN+rVV10": 15.5, "r²SCAN": 65.0, "PBEsol": 72.9, "LDA": 50.8, "HSE06": 116.6}, {"member": "n = 1 (Zn29Mg16In2O48)", "r²SCAN+rVV10": -17.9, "r²SCAN": 30.3, "PBEsol": 38.4, "LDA": 15.0, "HSE06": 81.3}, {"member": "n = 2 (Zn26Mg16In4O48)", "r²SCAN+rVV10": -47.8, "r²SCAN": -2.1, "PBEsol": 6.2, "LDA": -17.8, "HSE06": 46.4}, {"member": "n = 3 (Zn23Mg16In6O48)", "note": "The wurtzite phase isn't kept in r²SCAN, PBEsol and LDA.", "r²SCAN+rVV10": -82.1, "HSE06": 7.7}], "agreement": {"margin": 2.0, "all methods": {"on_each_member's_sign": {"agree": 1, "disagree": 3}, "on_each_pair's_order": {"agree": 6, "disagree": 0}}, "HSE06 against r²SCAN+rVV10": {"on_each_member's_sign": {"agree": 1, "disagree": 3}, "on_each_pair's_order": {"agree": 6, "disagree": 0}, "mean_difference": 96.1, "mean_absolute_difference_as_percent_of_the_mean_size": 235.3, "mean_absolute_difference_in_changes_between_members_as_percent_of_their_mean_size": 12.1}, "r²SCAN against r²SCAN+rVV10": {"on_each_member's_sign": {"agree": 2, "disagree": 1}, "on_each_pair's_order": {"agree": 3, "disagree": 0}, "mean_difference": 47.8, "mean_absolute_difference_as_percent_of_the_mean_size": 176.6, "mean_absolute_difference_in_changes_between_members_as_percent_of_their_mean_size": 6.0}, "PBEsol against r²SCAN+rVV10": {"on_each_member's_sign": {"agree": 1, "disagree": 2}, "on_each_pair's_order": {"agree": 3, "disagree": 0}, "mean_difference": 55.9, "mean_absolute_difference_as_percent_of_the_mean_size": 206.5, "mean_absolute_difference_in_changes_between_members_as_percent_of_their_mean_size": 5.4}, "LDA against r²SCAN+rVV10": {"on_each_member's_sign": {"agree": 2, "disagree": 1}, "on_each_pair's_order": {"agree": 3, "disagree": 0}, "mean_difference": 32.7, "mean_absolute_difference_as_percent_of_the_mean_size": 120.9, "mean_absolute_difference_in_changes_between_members_as_percent_of_their_mean_size": 8.4}}}, {"quantity": "the wurtzite phase's gap, in eV", "methods_and_checks": ["DFT, from structures that the learned potential PET-MAD proposed. Each semilocal functional has its own relaxations, and any other method is a single point on those of r²SCAN+rVV10. The gap counts a defect's level. The nearest checks against measurements follow. The HSE06 gap, against AlScN, AlBN, AlYN and ZnMgO films: 12% off on 13 values (mark 10%); the changes are 39% off; 7 of 8 go the right way. This missed our marks."], "members": [{"member": "n = 0 (Zn32Mg16O48)", "r²SCAN+rVV10": 2.03, "r²SCAN": 2.07, "PBEsol": 1.48, "LDA": 1.59, "HSE06": 3.34}, {"member": "n = 1 (Zn29Mg16In2O48)", "r²SCAN+rVV10": 1.67, "r²SCAN": 1.68, "PBEsol": 1.1, "LDA": 1.25, "HSE06": 2.86}, {"member": "n = 2 (Zn26Mg16In4O48)", "r²SCAN+rVV10": 1.68, "r²SCAN": 1.67, "PBEsol": 1.12, "LDA": 1.24, "HSE06": 2.87}, {"member": "n = 3 (Zn23Mg16In6O48)", "note": "The wurtzite phase isn't kept in r²SCAN, PBEsol and LDA.", "r²SCAN+rVV10": 1.63, "HSE06": 2.8}], "agreement": {"margin": 0.03, "all methods": {"on_each_member's_sign": {"agree": 4, "disagree": 0}, "on_each_pair's_order": {"agree": 5, "disagree": 0, "too_close_to_tell": 1}}, "HSE06 against r²SCAN+rVV10": {"on_each_member's_sign": {"agree": 4, "disagree": 0}, "on_each_pair's_order": {"agree": 5, "disagree": 0, "too_close_to_tell": 1}, "mean_difference": 1.22, "mean_absolute_difference_as_percent_of_the_mean_size": 69.3, "mean_absolute_difference_in_changes_between_members_as_percent_of_their_mean_size": 34.7}, "r²SCAN against r²SCAN+rVV10": {"on_each_member's_sign": {"agree": 3, "disagree": 0}, "on_each_pair's_order": {"agree": 2, "disagree": 0, "too_close_to_tell": 1}, "mean_difference": 0.0133, "mean_absolute_difference_as_percent_of_the_mean_size": 1.1, "mean_absolute_difference_in_changes_between_members_as_percent_of_their_mean_size": 13.9}, "PBEsol against r²SCAN+rVV10": {"on_each_member's_sign": {"agree": 3, "disagree": 0}, "on_each_pair's_order": {"agree": 2, "disagree": 0, "too_close_to_tell": 1}, "mean_difference": -0.56, "mean_absolute_difference_as_percent_of_the_mean_size": 31.2, "mean_absolute_difference_in_changes_between_members_as_percent_of_their_mean_size": 5.6}, "LDA against r²SCAN+rVV10": {"on_each_member's_sign": {"agree": 3, "disagree": 0}, "on_each_pair's_order": {"agree": 2, "disagree": 0, "too_close_to_tell": 1}, "mean_difference": -0.433, "mean_absolute_difference_as_percent_of_the_mean_size": 24.2, "mean_absolute_difference_in_changes_between_members_as_percent_of_their_mean_size": 5.6}}}, {"quantity": "the barrier to uniform reversal by the layered hexagonal structure, in meV per formula unit", "methods_and_checks": ["DFT, from structures that the learned potential PET-MAD proposed. Each semilocal functional has its own relaxations, and any other method is a single point on those of r²SCAN+rVV10. A barrier is its top over the starting state, so it leaves out the larger climb from any lower structure on the way. Barriers have no measured values. The nearest checks against measurements follow, for r²SCAN+rVV10. The steepest slope of a uniform reversal's energy against its polarisation, in stress-free cells, against alloy films' coercive fields: 4.0 times as large on 9 values (mark 50%). This missed our marks. In clamped AlScN it's 6 times. Films switch by nuclei and moving walls. That slope's relative changes, against those of coercive fields: the changes are 39% off; 12 of 14 go the right way. This met our marks."], "members": [{"member": "n = 0 (Zn32Mg16O48)", "r²SCAN+rVV10": 51.2, "r²SCAN": 59.8, "PBEsol": 59.3, "LDA": 56.4, "HSE06": 70.0}, {"member": "n = 1 (Zn29Mg16In2O48)", "r²SCAN+rVV10": 28.5, "r²SCAN": 35.9, "PBEsol": 36.7, "LDA": 33.3, "HSE06": 44.0}, {"member": "n = 2 (Zn26Mg16In4O48)", "r²SCAN+rVV10": 4.2, "r²SCAN": 9.9, "PBEsol": 11.3, "LDA": 7.9, "HSE06": 13.2}, {"member": "n = 3 (Zn23Mg16In6O48)", "note": "The wurtzite phase isn't kept in r²SCAN, PBEsol and LDA.", "r²SCAN+rVV10": 8.5, "HSE06": 18.0}], "agreement": {"margin": 2.0, "all methods": {"on_each_member's_sign": {"agree": 4, "disagree": 0}, "on_each_pair's_order": {"agree": 6, "disagree": 0}}, "HSE06 against r²SCAN+rVV10": {"on_each_member's_sign": {"agree": 4, "disagree": 0}, "on_each_pair's_order": {"agree": 6, "disagree": 0}, "mean_difference": 13.2, "mean_absolute_difference_as_percent_of_the_mean_size": 57.1, "mean_absolute_difference_in_changes_between_members_as_percent_of_their_mean_size": 22.0}, "r²SCAN against r²SCAN+rVV10": {"on_each_member's_sign": {"agree": 3, "disagree": 0}, "on_each_pair's_order": {"agree": 3, "disagree": 0}, "mean_difference": 7.23, "mean_absolute_difference_as_percent_of_the_mean_size": 25.9, "mean_absolute_difference_in_changes_between_members_as_percent_of_their_mean_size": 6.2}, "PBEsol against r²SCAN+rVV10": {"on_each_member's_sign": {"agree": 3, "disagree": 0}, "on_each_pair's_order": {"agree": 3, "disagree": 0}, "mean_difference": 7.8, "mean_absolute_difference_as_percent_of_the_mean_size": 27.9, "mean_absolute_difference_in_changes_between_members_as_percent_of_their_mean_size": 2.3}, "LDA against r²SCAN+rVV10": {"on_each_member's_sign": {"agree": 3, "disagree": 0}, "on_each_pair's_order": {"agree": 3, "disagree": 0}, "mean_difference": 4.57, "mean_absolute_difference_as_percent_of_the_mean_size": 16.3, "mean_absolute_difference_in_changes_between_members_as_percent_of_their_mean_size": 3.2}}}, {"quantity": "the barrier on the lowest free path found, in meV per formula unit", "methods_and_checks": ["DFT, from structures that the learned potential PET-MAD proposed. Each semilocal functional has its own relaxations, and any other method is a single point on those of r²SCAN+rVV10. A barrier is its top over the starting state, so it leaves out the larger climb from any lower structure on the way. On a free path the rows of atoms needn't reverse in step, so its barrier depends on the cell's size. The main method is r²SCAN+rVV10. The other methods have only the saddle that is highest in the main one. Barriers have no measured values. The nearest checks against measurements follow, for r²SCAN+rVV10. The steepest slope of a uniform reversal's energy against its polarisation, in stress-free cells, against alloy films' coercive fields: 4.0 times as large on 9 values (mark 50%). This missed our marks. In clamped AlScN it's 6 times. Films switch by nuclei and moving walls. That slope's relative changes, against those of coercive fields: the changes are 39% off; 12 of 14 go the right way. This met our marks."], "members": [{"member": "n = 0 (Zn32Mg16O48)", "note": "Its rows are in step at its top.", "r²SCAN+rVV10": 51.1, "r²SCAN": 59.8, "PBEsol": 59.3, "LDA": 56.3, "HSE06": 70.0}, {"member": "n = 1 (Zn29Mg16In2O48)", "r²SCAN+rVV10": 24.8, "r²SCAN": 31.7, "PBEsol": 32.4, "LDA": 28.9, "HSE06": 39.2}, {"member": "n = 2 (Zn26Mg16In4O48)", "note": "Its own record lists a doubt. In PET-MAD the free path passes through a structure 16 meV per formula unit below both polar states. The barrier that is given counts from the start, and the climb out of that structure is larger. r²SCAN+rVV10 found no saddle near the free path's top, which was only relaxed across PET-MAD's path, and wasn't relaxed in other functionals.", "r²SCAN+rVV10": 1.8, "HSE06": 6.0}, {"member": "n = 3 (Zn23Mg16In6O48)", "note": "The wurtzite phase isn't kept in r²SCAN, PBEsol and LDA. Its own record lists a doubt. In PET-MAD the free path passes through a structure 13 meV per formula unit below both polar states. The barrier that is given counts from the start, and the climb out of that structure is larger.", "r²SCAN+rVV10": 2.2, "HSE06": 8.3}], "agreement": {"margin": 2.0, "all methods": {"on_each_member's_sign": {"agree": 3, "disagree": 0, "too_close_to_tell": 1}, "on_each_pair's_order": {"agree": 5, "disagree": 0, "too_close_to_tell": 1}}, "HSE06 against r²SCAN+rVV10": {"on_each_member's_sign": {"agree": 3, "disagree": 0, "too_close_to_tell": 1}, "on_each_pair's_order": {"agree": 5, "disagree": 0, "too_close_to_tell": 1}, "mean_difference": 10.9, "mean_absolute_difference_as_percent_of_the_mean_size": 54.6, "mean_absolute_difference_in_changes_between_members_as_percent_of_their_mean_size": 30.7}, "r²SCAN against r²SCAN+rVV10": {"on_each_member's_sign": {"agree": 2, "disagree": 0}, "on_each_pair's_order": {"agree": 1, "disagree": 0}, "mean_difference": 7.8, "mean_absolute_difference_as_percent_of_the_mean_size": 20.6, "mean_absolute_difference_in_changes_between_members_as_percent_of_their_mean_size": 6.8}, "PBEsol against r²SCAN+rVV10": {"on_each_member's_sign": {"agree": 2, "disagree": 0}, "on_each_pair's_order": {"agree": 1, "disagree": 0}, "mean_difference": 7.9, "mean_absolute_difference_as_percent_of_the_mean_size": 20.8, "mean_absolute_difference_in_changes_between_members_as_percent_of_their_mean_size": 2.3}, "LDA against r²SCAN+rVV10": {"on_each_member's_sign": {"agree": 2, "disagree": 0}, "on_each_pair's_order": {"agree": 1, "disagree": 0}, "mean_difference": 4.65, "mean_absolute_difference_as_percent_of_the_mean_size": 12.3, "mean_absolute_difference_in_changes_between_members_as_percent_of_their_mean_size": 4.2}}}, {"quantity": "the polarisation that reverses by the layered hexagonal structure, in μC/cm²", "methods_and_checks": ["DFT, from structures that the learned potential PET-MAD proposed. Each semilocal functional has its own relaxations, and any other method is a single point on those of r²SCAN+rVV10. The nearest checks against measurements follow, for r²SCAN+rVV10. The polarisation, against the remanent one of AlScN, AlBN, AlYN, AlGdN, GaScN and ZnMgO films: 7% off on 15 values (mark 10%); the changes are 37% off; 6 of 6 go the right way. This met our marks."], "members": [{"member": "n = 0 (Zn32Mg16O48)", "r²SCAN+rVV10": 82.5, "r²SCAN": 82.2, "PBEsol": 82.6, "LDA": 84.9}, {"member": "n = 1 (Zn29Mg16In2O48)", "r²SCAN+rVV10": 75.0, "r²SCAN": 75.5, "PBEsol": 76.0, "LDA": 77.4}, {"member": "n = 2 (Zn26Mg16In4O48)", "r²SCAN+rVV10": 59.6, "r²SCAN": 62.4, "PBEsol": 63.1, "LDA": 63.0}, {"member": "n = 3 (Zn23Mg16In6O48)", "note": "The wurtzite phase isn't kept in r²SCAN, PBEsol and LDA.", "r²SCAN+rVV10": 52.6}], "agreement": {"margin": 0.3, "all methods": {"on_each_member's_sign": {"agree": 3, "disagree": 0}, "on_each_pair's_order": {"agree": 3, "disagree": 0}}, "r²SCAN against r²SCAN+rVV10": {"on_each_member's_sign": {"agree": 3, "disagree": 0}, "on_each_pair's_order": {"agree": 3, "disagree": 0}, "mean_difference": 1.0, "mean_absolute_difference_as_percent_of_the_mean_size": 1.7, "mean_absolute_difference_in_changes_between_members_as_percent_of_their_mean_size": 13.5}, "PBEsol against r²SCAN+rVV10": {"on_each_member's_sign": {"agree": 3, "disagree": 0}, "on_each_pair's_order": {"agree": 3, "disagree": 0}, "mean_difference": 1.53, "mean_absolute_difference_as_percent_of_the_mean_size": 2.1, "mean_absolute_difference_in_changes_between_members_as_percent_of_their_mean_size": 14.8}, "LDA against r²SCAN+rVV10": {"on_each_member's_sign": {"agree": 3, "disagree": 0}, "on_each_pair's_order": {"agree": 3, "disagree": 0}, "mean_difference": 2.73, "mean_absolute_difference_as_percent_of_the_mean_size": 3.8, "mean_absolute_difference_in_changes_between_members_as_percent_of_their_mean_size": 4.4}}}]}